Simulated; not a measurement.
{"formula": "ScPdCu", "space_group": "I4mm", "property": "Bader charges", "method": {"name": "r²SCAN, with Bader's analysis of the density", "program": "our DFT code", "known_error": "In our tests on over 100 crystals, our DFT code's and VASP's mean charges of an element differed by 0.01 e in the median, and by about 0.3 e at most, in perchlorates, where our DFT code's match a calculation with all the electrons."}, "notes": ["A Bader charge is not an oxidation state: in a salt it's usually smaller, and in an alloy it also counts how the atoms share the space.", "Our own script averages the atoms' charges, and gives any maximum of the density on a bond between two like atoms of a non-metal or metalloid to those atoms.", "Electrons between the atoms, as in an electride, count as an atom's unless the density has a maximum there."], "values": {"mean_charges_e": {"Sc": 1.58, "Pd": -1.08, "Cu": -0.5}, "mean_basin_volumes_Å3": {"Sc": 10.4, "Pd": 21.0, "Cu": 16.1}}, "structure": {"cell": {"a": 3.35, "c": 8.466}, "sites": [["Sc", "2a", 0, 0, 0], ["Pd", "2a", 0, 0, 0.3324], ["Cu", "2a", 0, 0, 0.6708]], "relaxed_in": "r²SCAN", "starting_structure": "a calculated one from the Alexandria database"}, "ground_state": {"method": "r²SCAN", "program": "our DFT code", "energy_above_hull_meV_per_atom": 62, "magnetic_order": "none"}, "run_times": {"this_property": ["Our DFT code, r²SCAN single point with Bader charges (3 atoms, 4,608 k-points): 28 s on 4 vCPUs (Intel Xeon)."]}}